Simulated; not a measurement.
{"formula": "Sr2IrIn8", "space_group": "P4/mmm", "property": "plasma frequency and Fermi velocity", "method": {"name": "r²SCAN", "program": "The DFT code and BoltzTraP2 26.3.1", "known_error": "In our tests on 28 metals, its plasma frequencies missed the measured ones by 13% in the median and were mostly too high, most of all in the magnets Fe and FeSn, at 1.7 and 2.6 times the measured."}, "notes": ["BoltzTraP2 interpolated the bands from 192 irreducible k-points. The sums over the Fermi surface are at 300 K, without spin–orbit coupling. The plasma frequency is Drude's, unscreened. All electrons are taken to have one mean free path λ, which isn't calculated. Correlations that make electrons heavier are left out."], "values": {"plasma_frequency_eV": 4.39, "rms_fermi_velocity_1e5_m_per_s": 6.93, "resistivity_times_mean_free_path_1e-16_ohm_m2": 19.1, "lowest_plasma_frequency_eV": 3.25, "highest_plasma_frequency_eV": 4.86, "resistivity_times_mean_free_path_along_best_axis_1e-16_ohm_m2": 16.1, "resistivity_times_mean_free_path_along_worst_axis_1e-16_ohm_m2": 30.9}, "structure": {"cell": {"a": 4.753, "c": 12.507}, "sites": [["Sr", "2g", 0, 0, 0.3043], ["Ir", "1a", 0, 0, 0], ["In", "2e", 0, 0.5, 0.5], ["In", "2h", 0.5, 0.5, 0.3006], ["In", "4i", 0, 0.5, 0.1173]], "relaxed_in": "r²SCAN", "starting_structure": "a calculated one from the Alexandria database"}, "ground_state": {"method": "r²SCAN", "program": "dft", "energy_above_hull_meV_per_atom": 57, "magnetic_order": "none"}, "notes_on_the_results": {"notes": ["The plasma frequency is 4.86 eV in the ab plane and 3.25 along c, with a root mean square of 4.39. On their own k-mesh, these sums have 0.39 states per eV and atom at the Fermi level.", "The resistivity times λ is 16.1 × 10⁻¹⁶ Ω m² in the ab plane and 30.9 along c, with a harmonic mean of 19.1."]}, "run_times": {"this_property": ["r²SCAN single point with band energies (11 atoms, 192 k-points, bands at 40 k-points): 24 s on 4 vCPUs (AMD EPYC).", "r²SCAN single point with band energies, 4 runs (11 atoms, 192 k-points): from 14 s (bands at 84 k-points) to 26 s (bands at 320 k-points) on 16 vCPUs (AMD EPYC), summing to 75 s.", "BoltzTraP2, band interpolation and Boltzmann transport, 3 runs (11 atoms, 7 bands): from 4 s (40 irreducible k-points) to 5 s (84 irreducible k-points) on 4 vCPUs (AMD EPYC), summing to 13 s.", "Together these used 22 vCPU-minutes."]}}